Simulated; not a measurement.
{"formula": "BaSnO3", "space_group": "Pm-3m", "property": "refractive index and optical absorption", "method": {"name": "r²SCAN by independent particles, moved to HSE06's gap, without excitons, local fields, phonons or spin–orbit coupling", "program": "dft", "known_error": "In our tests on 54 crystals with direct gaps over 1.2 eV, it missed the refractive index measured below the gap by 3% on average, while Abbe numbers were about a quarter too high, and absorption near the edge was often only half the measured."}, "notes": ["The onsets share the error of HSE06's gap. In our tests on 31 oxides and halides of Zn, Cd, Ga, In, Ge, Sn or Sb, HSE06's gap was nearly always narrower than the measured one, by 0.55 eV on average.", "The remaining notes are on the crystal's structure and ground state.", "The gap of an oxide of Zn, Cd, In or tetravalent Sn in r²SCAN is often half the real one."], "caution": "Some of these results are doubtful; see the notes after them.", "structure": {"cell": {"a": 4.131}, "sites": [["Ba", "1a", 0, 0, 0], ["Sn", "1b", 0.5, 0.5, 0.5], ["O", "3c", 0, 0.5, 0.5]], "relaxed_in": "r²SCAN", "starting_structure": "a calculated one from the Open Quantum Materials Database"}, "values": {"refractive_index_at_long_wavelengths": 2.0, "electronic_permittivity": 4.01, "refractive_index_at_589_nm": 2.06, "abbe_number": null, "onset_of_direct_absorption_at_1_per_μm_eV": 2.97, "onset_above_band_gap_eV": 0.46, "onset_of_direct_absorption_at_10_per_μm_eV": 5.55, "direct_absorption_at_589_nm_per_μm": 0, "efficiency_of_an_ideal_solar_cell_0.5_μm_thick_by_direct_absorption_percent": 4.0}, "measured": ["The measured electronic permittivity is about 4.3, for light of 0.75 eV, at room temperature, by spectroscopic ellipsometry, on a single crystal (Luo et al., arXiv:1204.4657, 2012).", "Measured: electronic permittivity 4.3 (cubic perovskite, single crystal, 300 K, spectroscopic ellipsometry).", "Measured: electronic permittivity 3.39 (cubic perovskite, single crystal).", "Measured: electronic permittivity 3.3 (cubic perovskite, single crystal).", "Measured: refractive index 2.07 (single crystal, at 800 nm, melt-grown, ellipsometry).", "Measured: refractive index 1.92 (cubic perovskite, single crystal, at 1800 nm)."], "ground_state": {"method": "r²SCAN", "program": "dft", "energy_above_hull_meV_per_atom": 0, "magnetic_order": "none"}, "notes_on_the_results": {"notes": ["Every transition is moved up by 0.91 eV, which makes the least direct gap 2.95 eV, as in HSE06. The band gap in HSE06 is 2.51 eV, and without phonons nothing is absorbed between the two.", "The transition across r²SCAN's least direct gap, at Γ, is allowed: its Kane energy 2|p|²/m is 5.68 eV, as a mean over polarisations. That is summed over the 3 transitions within about 0.03 eV of the lowest.", "Up to 10 eV, the mean ε₂, smoothed, has a peak of 5.7 at 8.9 eV.", "The index rises by 0.0518 from 656 to 486 nm, for an Abbe number of 20.4, which doesn't count, since with phonons the crystal would absorb some of that light across its indirect gap.", "Sunlight (AM1.5G) offers 6.1 mA/cm² above the band gap of 2.51 eV, of which a film 500 nm thick on a mirror, with no reflection at its front, absorbs 2.0 by direct transitions. With only the radiative loss of a perfect absorber with that gap, a film's efficiency would be 4.0%. With so indirect a gap a real film also absorbs with a phonon's help, as silicon does, and could be far more efficient.", "Spin–orbit coupling, which is left out, narrows the least direct gap by 0.05 eV, and may move the onsets by as much.", "The remaining notes are on the crystal's structure and ground state.", "The crystal's relaxation began in space group I4/mcm with 10 atoms in the primitive cell, and ended within 0.03 Å of the higher symmetry of space group Pm-3m."]}, "run_times": {"this_property": ["HSE06 single point (5 atoms, 128 k-points): 5 s on 16 vCPUs (AMD EPYC).", "r²SCAN single point with independent-particle optics, 2 runs (5 atoms, 256 k-points): 3 s (1 k-point for the optics, 13 empty bands) and 16 s (21 empty bands) on 4 vCPUs (AMD EPYC).", "Together these used 2.6 vCPU-minutes."]}}